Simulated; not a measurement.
{"formula": "NiCr(PO4)2", "space_group": "P2_1/m", "property": "band gap", "method": {"name": "HSE06, without phonons or spin–orbit coupling", "program": "dft", "known_error": "In our tests on 44 magnetic insulators of 3d metals, HSE06 missed the measured gap, mostly an edge of absorption, by 0.7 eV on average, and was usually too wide."}, "notes": ["Whether the gap is direct is judged in the zone of the magnetic cell, which is twice as large as the crystal's primitive cell and folds its bands.", "HSE06 can hold up moments and open a false gap in a compound that is really a metal, as many with one d electron or a mixed valence are.", "The remaining notes are on the crystal's structure and ground state.", "r²SCAN+U can choose the wrong magnetic order, or give one to a crystal that really has none."], "caution": "The crystal's structure or ground state is in some doubt; see the notes after the results.", "structure": {"cell": {"a": 4.744, "b": 5.689, "c": 9.749, "beta": 88.81}, "sites": [["Ni", "2e", 0.048, 0.25, 0.2319], ["Cr", "2e", 0.4677, 0.25, 0.7288], ["P", "2e", 0.5845, 0.25, 0.4078], ["P", "2e", 0.8813, 0.25, 0.9061], ["O", "2e", 0.1949, 0.25, 0.8676], ["O", "2e", 0.2708, 0.25, 0.3975], ["O", "2e", 0.6565, 0.25, 0.5627], ["O", "2e", 0.8383, 0.25, 0.0574], ["O", "4f", 0.2765, 0.5447, 0.1692], ["O", "4f", 0.2655, 0.5374, 0.6642]], "relaxed_in": "r²SCAN+U (U = 2.4 eV on Ni and 1 eV on Cr)", "starting_structure": "a calculated one from the Materials Project"}, "values": {"band_gap_eV": 1.69, "gap_type": "direct", "least_direct_gap_eV": 1.69, "sizes_of_the_largest_moments_within_atomic_spheres_μB": {"Cr": 1.75, "Ni": 1.72}}, "ground_state": {"method": "r²SCAN+U", "program": "dft", "energy_above_hull_meV_per_atom": 66, "band_gap_eV": 0.38, "magnetic_order": "antiferromagnetic"}, "notes_on_the_results": {"notes": ["The remaining notes are on the crystal's structure and ground state.", "In its magnetic order, a distortion shifts atoms by up to 0.04 Å, which is averaged out in the structure that is given."]}, "run_times": {"this_property": ["HSE06 single point (48 atoms, 20 k-points, spin-polarised): 11 min on 32 vCPUs (AMD EPYC)."]}}